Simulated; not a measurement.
{"formula": "Al2Te3", "space_group": "P2_1/c", "property": "infrared spectrum", "method": {"name": "r²SCAN+rVV10, from the harmonic vibrations at Γ and the Born charges, with the response to a field in r²SCAN", "program": "dft", "known_error": "In our tests of r²SCAN on 200 measured infrared and Raman lines of 41 crystals, half of the frequencies were within 1.6% and nine in ten within 7%, soft ones worst, but no intensity was compared with a measurement."}, "notes": ["By symmetry, the optical modes are 30Ag + 30Bg, seen in Raman spectra alone; and 29Au + 28Bu, seen in infrared spectra alone.", "Only a few kinds of bond are examined in naming a mode's motion, so it may also stretch others.", "The lines are at their harmonic, transverse frequencies. Stability away from Γ wasn't calculated. Intensities are areas, averaged over directions and for a mole of the formula as it's written. A relative one has the largest as 100, and is null where symmetry forbids the line. Brackets give the direction of the field that is absorbed. Only the main shares of the kinetic energy are given.", "The values leave out spin–orbit coupling.", "The remaining notes are on the crystal's structure and ground state.", "The gap in r²SCAN+rVV10 is typically 20 to 30% too narrow, by our tests.", "With spin–orbit coupling a gap in r²SCAN+rVV10 is usually too narrow, so it needn't be nearer the real one than the gap without."], "caution": "Some of these results are doubtful; see the notes after them.", "structure": {"cell": {"a": 7.205, "b": 12.895, "c": 14.312, "beta": 89.93}, "sites": [["Al", "4e", 0.0695, 0.0698, 0.316], ["Al", "4e", 0.0811, 0.7487, 0.8108], ["Al", "4e", 0.4206, 0.0907, 0.6959], ["Al", "4e", 0.4299, 0.0926, 0.1762], ["Te", "4e", 0.0737, 0.076, 0.129], ["Te", "4e", 0.0805, 0.7415, 0.1329], ["Te", "4e", 0.0942, 0.0926, 0.6061], ["Te", "4e", 0.4101, 0.7419, 0.8973], ["Te", "4e", 0.4162, 0.0784, 0.874], ["Te", "4e", 0.4257, 0.0854, 0.363]], "relaxed_in": "r²SCAN+rVV10", "starting_structure": "a calculated one from the Materials Project"}, "values": {"infrared_active_lines": 57, "strongest_line_cm-1": 280, "its_intensity_km_per_mol": 262, "total_intensity_km_per_mol": 1133, "highest_polar_longitudinal_frequency_cm-1": 391, "lines": [{"frequency_cm-1": 17, "symmetry": "Ag", "relative_intensity": null, "raman_active": true, "kinetic_energy": "Te 88%"}, {"frequency_cm-1": 18, "symmetry": "Bg", "relative_intensity": null, "raman_active": true, "kinetic_energy": "Te 88%"}, {"frequency_cm-1": 35, "symmetry": "Ag", "relative_intensity": null, "raman_active": true, "kinetic_energy": "Te 90%"}, {"frequency_cm-1": 36, "symmetry": "Au (∥ b)", "relative_intensity": 0, "raman_active": false, "kinetic_energy": "Te 87%"}, {"frequency_cm-1": 37, "symmetry": "Bg", "relative_intensity": null, "raman_active": true, "kinetic_energy": "Te 89%"}, {"frequency_cm-1": 39, "symmetry": "Au (∥ b)", "relative_intensity": 0, "raman_active": false, "kinetic_energy": "Te 93%"}, {"frequency_cm-1": 39, "symmetry": "Ag", "relative_intensity": null, "raman_active": true, "kinetic_energy": "Te 89%"}, {"frequency_cm-1": 42, "symmetry": "Au (∥ b)", "relative_intensity": 0, "raman_active": false, "kinetic_energy": "Te 93%"}, {"frequency_cm-1": 42, "symmetry": "Bu (⊥ b)", "relative_intensity": 0, "raman_active": false, "kinetic_energy": "Te 95%"}, {"frequency_cm-1": 43, "symmetry": "Bg", "relative_intensity": null, "raman_active": true, "kinetic_energy": "Te 96%"}, {"frequency_cm-1": 45, "symmetry": "Ag", "relative_intensity": null, "raman_active": true, "kinetic_energy": "Te 94%"}, {"frequency_cm-1": 45, "symmetry": "Au (∥ b)", "relative_intensity": 0, "raman_active": false, "kinetic_energy": "Te 92%"}, {"frequency_cm-1": 45, "symmetry": "Ag", "relative_intensity": null, "raman_active": true, "kinetic_energy": "Te 92%"}, {"frequency_cm-1": 48, "symmetry": "Bg", "relative_intensity": null, "raman_active": true, "kinetic_energy": "Te 91%"}, {"frequency_cm-1": 49, "symmetry": "Bu (⊥ b)", "relative_intensity": 0, "raman_active": false, "kinetic_energy": "Te 92%"}, {"frequency_cm-1": 50, "symmetry": "Au (∥ b)", "relative_intensity": 0, "raman_active": false, "kinetic_energy": "Te 88%"}, {"frequency_cm-1": 51, "symmetry": "Ag", "relative_intensity": null, "raman_active": true, "kinetic_energy": "Te 88%"}, {"frequency_cm-1": 53, "symmetry": "Bg", "relative_intensity": null, "raman_active": true, "kinetic_energy": "Te 88%"}, {"frequency_cm-1": 54, "symmetry": "Bu (⊥ b)", "relative_intensity": 1, "raman_active": false, "kinetic_energy": "Te 94%"}, {"frequency_cm-1": 55, "symmetry": "Bg", "relative_intensity": null, "raman_active": true, "kinetic_energy": "Te 96%"}, {"frequency_cm-1": 56, "symmetry": "Au (∥ b)", "relative_intensity": 0, "raman_active": false, "kinetic_energy": "Te 92%"}, {"frequency_cm-1": 57, "symmetry": "Bu (⊥ b)", "relative_intensity": 0, "raman_active": false, "kinetic_energy": "Te 90%"}, {"frequency_cm-1": 59, "symmetry": "Ag", "relative_intensity": null, "raman_active": true, "kinetic_energy": "Te 92%"}, {"frequency_cm-1": 60, "symmetry": "Bg", "relative_intensity": null, "raman_active": true, "kinetic_energy": "Te 89%"}, {"frequency_cm-1": 61, "symmetry": "Bu (⊥ b)", "relative_intensity": 0, "raman_active": false, "kinetic_energy": "Te 89%"}, {"frequency_cm-1": 62, "symmetry": "Ag", "relative_intensity": null, "raman_active": true, "kinetic_energy": "Te 88%"}, {"frequency_cm-1": 63, "symmetry": "Au (∥ b)", "relative_intensity": 0, "raman_active": false, "kinetic_energy": "Te 88%"}, {"frequency_cm-1": 67, "symmetry": "Ag", "relative_intensity": null, "raman_active": true, "kinetic_energy": "Te 88%"}, {"frequency_cm-1": 67, "symmetry": "Bu (⊥ b)", "relative_intensity": 0, "raman_active": false, "kinetic_energy": "Te 90%"}, {"frequency_cm-1": 68, "symmetry": "Au (∥ b)", "relative_intensity": 0, "raman_active": false, "kinetic_energy": "Te 89%"}, {"frequency_cm-1": 68, "symmetry": "Bg", "relative_intensity": null, "raman_active": true, "kinetic_energy": "Te 90%"}, {"frequency_cm-1": 73, "symmetry": "Au (∥ b)", "relative_intensity": 0, "raman_active": false, "kinetic_energy": "Te 88%"}, {"frequency_cm-1": 74, "symmetry": "Ag", "relative_intensity": null, "raman_active": true, "kinetic_energy": "Te 88%"}, {"frequency_cm-1": 77, "symmetry": "Bu (⊥ b)", "relative_intensity": 0, "raman_active": false, "kinetic_energy": "Te 90%"}, {"frequency_cm-1": 77, "symmetry": "Bg", "relative_intensity": null, "raman_active": true, "kinetic_energy": "Te 90%"}, {"frequency_cm-1": 84, "symmetry": "Bg", "relative_intensity": null, "raman_active": true, "kinetic_energy": "Te 91%"}, {"frequency_cm-1": 84, "symmetry": "Bu (⊥ b)", "relative_intensity": 0, "raman_active": false, "kinetic_energy": "Te 91%"}, {"frequency_cm-1": 84, "symmetry": "Ag", "relative_intensity": null, "raman_active": true, "kinetic_energy": "Te 93%"}, {"frequency_cm-1": 84, "symmetry": "Au (∥ b)", "relative_intensity": 0, "raman_active": false, "kinetic_energy": "Te 94%"}, {"frequency_cm-1": 88, "symmetry": "Bg", "relative_intensity": null, "raman_active": true, "kinetic_energy": "Te 85%"}, {"frequency_cm-1": 89, "symmetry": "Bu (⊥ b)", "relative_intensity": 0, "raman_active": false, "kinetic_energy": "Te 90%"}, {"frequency_cm-1": 89, "symmetry": "Bu (⊥ b)", "relative_intensity": 0, "raman_active": false, "kinetic_energy": "Te 90%"}, {"frequency_cm-1": 89, "symmetry": "Bu (⊥ b)", "relative_intensity": 0, "raman_active": false, "kinetic_energy": "Te 92%"}, {"frequency_cm-1": 91, "symmetry": "Bg", "relative_intensity": null, "raman_active": true, "kinetic_energy": "Te 91%"}, {"frequency_cm-1": 91, "symmetry": "Ag", "relative_intensity": null, "raman_active": true, "kinetic_energy": "Te 93%"}, {"frequency_cm-1": 92, "symmetry": "Au (∥ b)", "relative_intensity": 0, "raman_active": false, "kinetic_energy": "Te 93%"}, {"frequency_cm-1": 92, "symmetry": "Bg", "relative_intensity": null, "raman_active": true, "kinetic_energy": "Te 93%"}, {"frequency_cm-1": 94, "symmetry": "Bu (⊥ b)", "relative_intensity": 0, "raman_active": false, "kinetic_energy": "Te 87%"}, {"frequency_cm-1": 95, "symmetry": "Bg", "relative_intensity": null, "raman_active": true, "kinetic_energy": "Te 89%"}, {"frequency_cm-1": 106, "symmetry": "Ag", "relative_intensity": null, "raman_active": true, "kinetic_energy": "Te 89%"}, {"frequency_cm-1": 106, "symmetry": "Au (∥ b)", "relative_intensity": 0, "raman_active": false, "kinetic_energy": "Te 89%"}, {"frequency_cm-1": 112, "symmetry": "Au (∥ b)", "relative_intensity": 0, "raman_active": false, "kinetic_energy": "Te 92%"}, {"frequency_cm-1": 113, "symmetry": "Ag", "relative_intensity": null, "raman_active": true, "kinetic_energy": "Te 92%"}, {"frequency_cm-1": 113, "symmetry": "Bg", "relative_intensity": null, "raman_active": true, "kinetic_energy": "Te 98%"}, {"frequency_cm-1": 115, "symmetry": "Bu (⊥ b)", "relative_intensity": 0, "raman_active": false, "kinetic_energy": "Te 98%"}, {"frequency_cm-1": 118, "symmetry": "Au (∥ b)", "relative_intensity": 0, "raman_active": false, "kinetic_energy": "Te 97%"}, {"frequency_cm-1": 118, "symmetry": "Ag", "relative_intensity": null, "raman_active": true, "kinetic_energy": "Te 97%"}, {"frequency_cm-1": 132, "symmetry": "Au (∥ b)", "relative_intensity": 0, "raman_active": false, "kinetic_energy": "Te 99%"}, {"frequency_cm-1": 133, "symmetry": "Ag", "relative_intensity": null, "raman_active": true, "kinetic_energy": "Te 99%"}, {"frequency_cm-1": 137, "symmetry": "Bu (⊥ b)", "relative_intensity": 0, "raman_active": false, "kinetic_energy": "Te 99%"}, {"frequency_cm-1": 138, "symmetry": "Bg", "relative_intensity": null, "raman_active": true, "kinetic_energy": "Te 99%"}, {"frequency_cm-1": 144, "symmetry": "Au (∥ b)", "relative_intensity": 0, "raman_active": false, "kinetic_energy": "Te 99%"}, {"frequency_cm-1": 144, "symmetry": "Bu (⊥ b)", "relative_intensity": 0, "raman_active": false, "kinetic_energy": "Te 98%"}, {"frequency_cm-1": 144, "symmetry": "Bg", "relative_intensity": null, "raman_active": true, "kinetic_energy": "Te 98%"}, {"frequency_cm-1": 145, "symmetry": "Ag", "relative_intensity": null, "raman_active": true, "kinetic_energy": "Te 99%"}, {"frequency_cm-1": 146, "symmetry": "Ag", "relative_intensity": null, "raman_active": true, "kinetic_energy": "Te 99%"}, {"frequency_cm-1": 146, "symmetry": "Bu (⊥ b)", "relative_intensity": 0, "raman_active": false, "kinetic_energy": "Te 99%"}, {"frequency_cm-1": 146, "symmetry": "Bg", "relative_intensity": null, "raman_active": true, "kinetic_energy": "Te 99%"}, {"frequency_cm-1": 147, "symmetry": "Au (∥ b)", "relative_intensity": 0, "raman_active": false, "kinetic_energy": "Te 99%"}, {"frequency_cm-1": 241, "symmetry": "Bg", "relative_intensity": null, "raman_active": true, "kinetic_energy": "Al 91%", "motion": "stretches Al–Te"}, {"frequency_cm-1": 242, "symmetry": "Bu (⊥ b)", "relative_intensity": 0, "raman_active": false, "kinetic_energy": "Al 91%", "motion": "stretches Al–Te"}, {"frequency_cm-1": 242, "symmetry": "Ag", "relative_intensity": null, "raman_active": true, "kinetic_energy": "Al 91%", "motion": "stretches Al–Te"}, {"frequency_cm-1": 243, "symmetry": "Au (∥ b)", "relative_intensity": 0, "raman_active": false, "kinetic_energy": "Al 92%", "motion": "stretches Al–Te"}, {"frequency_cm-1": 253, "symmetry": "Bg", "relative_intensity": null, "raman_active": true, "kinetic_energy": "Al 84%, Te 16%", "motion": "stretches Al–Te"}, {"frequency_cm-1": 253, "symmetry": "Bu (⊥ b)", "relative_intensity": 72, "raman_active": false, "kinetic_energy": "Al 83%, Te 17%", "motion": "stretches Al–Te"}, {"frequency_cm-1": 253, "symmetry": "Ag", "relative_intensity": null, "raman_active": true, "kinetic_energy": "Al 84%, Te 16%", "motion": "stretches Al–Te"}, {"frequency_cm-1": 254, "symmetry": "Au (∥ b)", "relative_intensity": 0, "raman_active": false, "kinetic_energy": "Al 84%, Te 16%", "motion": "stretches Al–Te"}, {"frequency_cm-1": 260, "symmetry": "Au (∥ b)", "relative_intensity": 30, "raman_active": false, "kinetic_energy": "Al 87%", "motion": "stretches Al–Te"}, {"frequency_cm-1": 261, "symmetry": "Ag", "relative_intensity": null, "raman_active": true, "kinetic_energy": "Al 87%", "motion": "stretches Al–Te"}, {"frequency_cm-1": 262, "symmetry": "Bu (⊥ b)", "relative_intensity": 5, "raman_active": false, "kinetic_energy": "Al 86%", "motion": "stretches Al–Te"}, {"frequency_cm-1": 264, "symmetry": "Bg", "relative_intensity": null, "raman_active": true, "kinetic_energy": "Al 86%", "motion": "stretches Al–Te"}, {"frequency_cm-1": 265, "symmetry": "Bu (⊥ b)", "relative_intensity": 3, "raman_active": false, "kinetic_energy": "Al 87%", "motion": "stretches Al–Te"}, {"frequency_cm-1": 265, "symmetry": "Bg", "relative_intensity": null, "raman_active": true, "kinetic_energy": "Al 86%", "motion": "stretches Al–Te"}, {"frequency_cm-1": 269, "symmetry": "Ag", "relative_intensity": null, "raman_active": true, "kinetic_energy": "Al 86%", "motion": "stretches Al–Te"}, {"frequency_cm-1": 270, "symmetry": "Au (∥ b)", "relative_intensity": 29, "raman_active": false, "kinetic_energy": "Al 86%", "motion": "stretches Al–Te"}, {"frequency_cm-1": 275, "symmetry": "Ag", "relative_intensity": null, "raman_active": true, "kinetic_energy": "Al 86%", "motion": "stretches Al–Te"}, {"frequency_cm-1": 275, "symmetry": "Au (∥ b)", "relative_intensity": 0, "raman_active": false, "kinetic_energy": "Al 87%", "motion": "stretches Al–Te"}, {"frequency_cm-1": 280, "symmetry": "Bu (⊥ b)", "relative_intensity": 100, "raman_active": false, "kinetic_energy": "Al 87%", "motion": "stretches Al–Te"}, {"frequency_cm-1": 281, "symmetry": "Bg", "relative_intensity": null, "raman_active": true, "kinetic_energy": "Al 87%", "motion": "stretches Al–Te"}, {"frequency_cm-1": 289, "symmetry": "Bu (⊥ b)", "relative_intensity": 0, "raman_active": false, "kinetic_energy": "Al 90%", "motion": "stretches Al–Te"}, {"frequency_cm-1": 291, "symmetry": "Bg", "relative_intensity": null, "raman_active": true, "kinetic_energy": "Al 89%", "motion": "stretches Al–Te"}, {"frequency_cm-1": 302, "symmetry": "Au (∥ b)", "relative_intensity": 69, "raman_active": false, "kinetic_energy": "Al 90%", "motion": "stretches Al–Te"}, {"frequency_cm-1": 304, "symmetry": "Ag", "relative_intensity": null, "raman_active": true, "kinetic_energy": "Al 90%", "motion": "stretches Al–Te"}, {"frequency_cm-1": 307, "symmetry": "Ag", "relative_intensity": null, "raman_active": true, "kinetic_energy": "Al 89%", "motion": "stretches Al–Te"}, {"frequency_cm-1": 307, "symmetry": "Au (∥ b)", "relative_intensity": 0, "raman_active": false, "kinetic_energy": "Al 89%", "motion": "stretches Al–Te"}, {"frequency_cm-1": 312, "symmetry": "Ag", "relative_intensity": null, "raman_active": true, "kinetic_energy": "Al 91%", "motion": "stretches Al–Te"}, {"frequency_cm-1": 313, "symmetry": "Au (∥ b)", "relative_intensity": 56, "raman_active": false, "kinetic_energy": "Al 91%", "motion": "stretches Al–Te"}, {"frequency_cm-1": 317, "symmetry": "Bu (⊥ b)", "relative_intensity": 0, "raman_active": false, "kinetic_energy": "Al 90%", "motion": "stretches Al–Te"}, {"frequency_cm-1": 319, "symmetry": "Bg", "relative_intensity": null, "raman_active": true, "kinetic_energy": "Al 90%", "motion": "stretches Al–Te"}, {"frequency_cm-1": 326, "symmetry": "Bg", "relative_intensity": null, "raman_active": true, "kinetic_energy": "Al 89%", "motion": "stretches Al–Te"}, {"frequency_cm-1": 329, "symmetry": "Bu (⊥ b)", "relative_intensity": 2, "raman_active": false, "kinetic_energy": "Al 89%", "motion": "stretches Al–Te"}, {"frequency_cm-1": 330, "symmetry": "Au (∥ b)", "relative_intensity": 1, "raman_active": false, "kinetic_energy": "Al 88%", "motion": "stretches Al–Te"}, {"frequency_cm-1": 332, "symmetry": "Ag", "relative_intensity": null, "raman_active": true, "kinetic_energy": "Al 89%", "motion": "stretches Al–Te"}, {"frequency_cm-1": 335, "symmetry": "Au (∥ b)", "relative_intensity": 0, "raman_active": false, "kinetic_energy": "Al 90%", "motion": "stretches Al–Te"}, {"frequency_cm-1": 338, "symmetry": "Ag", "relative_intensity": null, "raman_active": true, "kinetic_energy": "Al 90%", "motion": "stretches Al–Te"}, {"frequency_cm-1": 340, "symmetry": "Bg", "relative_intensity": null, "raman_active": true, "kinetic_energy": "Al 90%", "motion": "stretches Al–Te"}, {"frequency_cm-1": 340, "symmetry": "Bu (⊥ b)", "relative_intensity": 2, "raman_active": false, "kinetic_energy": "Al 91%", "motion": "stretches Al–Te"}, {"frequency_cm-1": 343, "symmetry": "Bu (⊥ b)", "relative_intensity": 11, "raman_active": false, "kinetic_energy": "Al 90%", "motion": "stretches Al–Te"}, {"frequency_cm-1": 346, "symmetry": "Bg", "relative_intensity": null, "raman_active": true, "kinetic_energy": "Al 91%", "motion": "stretches Al–Te"}, {"frequency_cm-1": 360, "symmetry": "Ag", "relative_intensity": null, "raman_active": true, "kinetic_energy": "Al 87%", "motion": "stretches Al–Te"}, {"frequency_cm-1": 361, "symmetry": "Au (∥ b)", "relative_intensity": 0, "raman_active": false, "kinetic_energy": "Al 88%", "motion": "stretches Al–Te"}, {"frequency_cm-1": 366, "symmetry": "Bu (⊥ b)", "relative_intensity": 0, "raman_active": false, "kinetic_energy": "Al 87%", "motion": "stretches Al–Te"}, {"frequency_cm-1": 371, "symmetry": "Bg", "relative_intensity": null, "raman_active": true, "kinetic_energy": "Al 88%", "motion": "stretches Al–Te"}, {"frequency_cm-1": 378, "symmetry": "Ag", "relative_intensity": null, "raman_active": true, "kinetic_energy": "Al 90%", "motion": "stretches Al–Te"}, {"frequency_cm-1": 381, "symmetry": "Au (∥ b)", "relative_intensity": 0, "raman_active": false, "kinetic_energy": "Al 90%", "motion": "stretches Al–Te"}, {"frequency_cm-1": 382, "symmetry": "Bu (⊥ b)", "relative_intensity": 44, "raman_active": false, "kinetic_energy": "Al 88%", "motion": "stretches Al–Te"}, {"frequency_cm-1": 390, "symmetry": "Bg", "relative_intensity": null, "raman_active": true, "kinetic_energy": "Al 88%", "motion": "stretches Al–Te"}]}, "ground_state": {"method": "r²SCAN+rVV10", "program": "dft", "energy_above_hull_meV_per_atom": 0, "magnetic_order": "none"}, "notes_on_the_results": {"notes": ["The Born charges, as means over directions and each element's atoms, are 2.01 for Al and −1.34 for Te. A line's dipole needn't follow from the mean Born charges, since their principal values run from 1.05 to 2.67 for Al and from −2.12 to −0.38 for Te.", "The lowest vibration at Γ, at 17 cm⁻¹, is too near zero to tell whether the crystal would distort.", "The remaining notes are on the crystal's structure and ground state.", "The ground state's band edges weren't searched for again with spin–orbit coupling, so its gap with that may be too wide."]}, "run_times": {"this_property": ["r²SCAN+rVV10 finite-difference Γ-point phonons with their ground state (40 atoms, 16 k-points): 16 min on 16 vCPUs (AMD EPYC).", "r²SCAN DFPT permittivity and Born charges with their ground state (40 atoms, 16 k-points, further k-points of its own for the field's response): 3.7 min on 16 vCPUs (AMD EPYC).", "Together these used 5.2 vCPU-hours."]}}